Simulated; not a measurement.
{"formula": "MgSiAs2", "space_group": "I-42d", "property": "lattice thermal conductivity", "of": {"temperature_K": 300}, "method": {"name": "the phonons' Boltzmann equation with three-phonon, four-phonon and isotope scattering, and wave-like tunnelling between branches, on forces from r²SCAN", "program": "The DFT code, phono3py 4.13 and FourPhonon 1.3, with our own scripts for the force constants", "known_error": "In our test of r²SCAN near 300 K on 44 crystals that are bonded in three dimensions, it lay typically 13% above single crystals' measured values and 50% above polycrystals', and one in ten was off by a factor of 2."}, "notes": ["The crystal is taken as perfectly ordered, and any mixing of its elements on one kind of site, as in a solid solution, would usually lower the conductivity, and greatly if their masses differ widely.", "The conductivity is a mean over directions, for the perfect lattice as it is at 0 K, whether or not that survives to this temperature.", "The force constants were fitted to the forces in 140 randomly displaced supercells, with Born charges found by perturbation theory with r²SCAN.", "The strongest bonds set the cubic forces' share, which says little of a loosely held atom.", "The carriers' medians are weighted by the heat that each mode carries, and that of the free path needn't be the product of the other two. These medians follow whichever modes still carry the heat, so more scattering can raise them.", "Branches are counted from the lowest at each wavevector.", "The phonons' mesh has 1,210 wavevectors, and a listed mode's share of the heat is that of all its equivalent wavevectors together. The modes nearest Γ also stand for the longer waves that the mesh misses, so their shares, and those of the lowest frequencies, depend on the mesh.", "Tunnelling between branches is in the conductivity, and is left out of the shares of the heat and of the medians. Tunnelling isn't calculated again for any figure in grains, with one isotope or without four-phonon scattering.", "The grains' walls are taken to scatter every phonon.", "Wavevectors q are in the reciprocal axes of the conventional cell.", "The remaining notes are on the crystal's structure and ground state.", "The gap in r²SCAN is typically 20 to 30% too narrow, by our tests."], "values": {"conductivity_W_per_m_K": 21, "conductivity_by_axis_W_per_m_K": {"a": 21, "b": 21, "c": 21}, "isotopically_pure_conductivity_W_per_m_K": 21, "conductivity_in_100_nm_grains_W_per_m_K": 8.3, "lattice_thermal_diffusivity_mm2_per_s": 13, "isochoric_heat_capacity_MJ_per_m3_K": 1.57, "heat_carriers": {"median_free_path_nm": 240, "median_speed_km_per_s": 2.8, "median_lifetime_ps": 71, "percent_of_heat_capacity_that_carries_half_the_heat": 1.0}, "frequency_below_which_heat_is_carried_cm-1": {"50%": 54, "90%": 119}, "percent_of_heat_by_frequency_cm-1": {"0 to 20": 7, "20 to 40": 26, "40 to 60": 26, "60 to 80": 15, "80 to 100": 6, "100 to 120": 10, "120 to 140": 5, "over 140": 5}, "percent_of_heat_by_branch": {"1": 25, "2": 28, "3": 22, "4": 3, "5": 5, "6": 4, "7 to 24": 13}, "modes_that_carry_the_most_heat": [{"branch": 3, "at": "q = (1/11, 0, 0)", "equivalent_wavevectors": 4, "frequency_cm-1": 28, "speed_km_per_s": 5.4, "lifetime_ps": 230, "percent_of_heat": 3.8}, {"branch": 3, "at": "q = (1/11, 0, 1/5)", "equivalent_wavevectors": 8, "frequency_cm-1": 45, "speed_km_per_s": 5.4, "lifetime_ps": 110, "percent_of_heat": 3.8}, {"branch": 2, "at": "q = (1/11, 0, 0)", "equivalent_wavevectors": 4, "frequency_cm-1": 18, "speed_km_per_s": 3.5, "lifetime_ps": 510, "percent_of_heat": 3.6}, {"branch": 3, "at": "q = (1/11, 1/11, 1/5)", "equivalent_wavevectors": 8, "frequency_cm-1": 56, "speed_km_per_s": 5.5, "lifetime_ps": 90, "percent_of_heat": 2.7}, {"branch": 2, "at": "q = (1/11, 0, 1/5)", "equivalent_wavevectors": 8, "frequency_cm-1": 28, "speed_km_per_s": 3.4, "lifetime_ps": 150, "percent_of_heat": 2.0}, {"branch": 1, "at": "q = (1/11, 0, 0)", "equivalent_wavevectors": 4, "frequency_cm-1": 15, "speed_km_per_s": 2.9, "lifetime_ps": 360, "percent_of_heat": 1.8}, {"branch": 1, "at": "q = (2/11, 1/11, 1/5)", "equivalent_wavevectors": 16, "frequency_cm-1": 34, "speed_km_per_s": 3.2, "lifetime_ps": 110, "percent_of_heat": 1.8}, {"branch": 3, "at": "q = (1/11, 1/11, 0)", "equivalent_wavevectors": 4, "frequency_cm-1": 39, "speed_km_per_s": 5.3, "lifetime_ps": 110, "percent_of_heat": 1.6}], "heat_capacity_weighted_anharmonic_linewidth_percent_of_frequency": 0.54, "cubic_forces_at_classical_thermal_displacements_percent_of_harmonic": 17, "four_phonon_percent_of_heat_carrying_phonons_scattering": 10, "tunnelling_percent_of_conductivity": 1}, "structure": {"cell": {"a": 5.917, "c": 10.686}, "sites": [["Mg", "4a", 0, 0, 0], ["Si", "4b", 0, 0, 0.5], ["As", "8d", 0.2865, 0.25, 0.125]], "relaxed_in": "r²SCAN", "starting_structure": "a calculated one from the Materials Project"}, "ground_state": {"method": "r²SCAN", "program": "dft", "energy_above_hull_meV_per_atom": 0, "magnetic_order": "none"}, "notes_on_the_results": {"notes": ["The conductivity would be 12% higher without four-phonon scattering, and unchanged in the relaxation-time approximation.", "Our own correction for the longest sound waves, which phono3py's mesh samples poorly, gives 12% of the conductivity.", "A separate calculation of its harmonic spectrum, by frozen waves, found no imaginary mode at its own wavevectors."]}, "run_times": {"this_property": ["Drawing of randomly displaced supercells: 1 s on 4 vCPUs (AMD EPYC).", "r²SCAN single point, 76 runs: from 6 s (32 atoms, 12 k-points) to 36 s (40 atoms, 16 k-points) on 16 vCPUs, summing to 22 min.", "r²SCAN single point, 68 runs: from 10 s (24 atoms, 9 k-points) to 66 s (40 atoms, 6 k-points) on 4 vCPUs, summing to 30 min.", "r²SCAN DFPT permittivity and Born charges with their ground state (8 atoms, 75 k-points, 144-point k-mesh for the field's response in a reduced basis): 3.2 min on 4 vCPUs (AMD EPYC).", "phono3py and FourPhonon, phonon Boltzmann transport with three-phonon scattering and randomly sampled four-phonon processes, after a fit of force constants to given forces (8 atoms, 1,210 three-phonon q-points): 2.7 min on 16 vCPUs (Intel Xeon).", "Together these used 8.8 vCPU-hours."]}}